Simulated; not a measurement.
{"formula": "Cu2HgSiSe2S2", "space_group": "Fmm2", "property": "Seebeck coefficient against doping and temperature", "of": {"carriers": "electrons"}, "method": {"name": "Boltzmann equation at a constant relaxation time, on r²SCAN's bands with spin–orbit coupling", "program": "The DFT code and BoltzTraP2 26.3.1", "known_error": "In our tests on 18 doped crystals with gaps under 1 eV in r²SCAN, it missed 76 measured coefficients by 24 μV/K in the median, and nine in ten by under 100."}, "notes": ["BoltzTraP2 interpolated the bands from 384 k-points that symmetry leaves distinct, and misses further points near the edges by about 1 meV.", "The undoped values hang on the gap, and the coefficient above all on the assumption that electrons and holes have the same relaxation time. At 300 K they hold only for a perfect crystal, since a real one's defects can outnumber so few carriers. At 300 K the coefficient can be tens of μV/K off, since the sums count no state over 18 kT from the Fermi level.", "Each mass is that of one parabolic band with as many electrons and the same conductivity or Seebeck coefficient. Those are of the electrons alone, and count the undoped crystal's own among them.", "The values without an axis are for grains of all orientations side by side.", "While one sign of carrier conducts, the coefficient depends on how the relaxation time changes with energy, and not on its length. The second set of values has scattering in proportion to the density of states, which in doped crystals missed measurements by more, nearly always falling short, and sometimes had the wrong sign.", "Doping only moves the Fermi level in the static crystal's bands, which is crude at 10²¹ per cm³. Phonon drag and polarons are left out, and whether the crystal can be so doped or so heated isn't calculated.", "The remaining notes are on the crystal's structure and ground state.", "r²SCAN puts Cu's and Ag's filled d levels too high, so such a compound's gap is typically 0.6 to 1.1 eV too narrow, and can close."], "caution": "Some of these results are doubtful; see the notes after them.", "structure": {"cell": {"a": 7.92, "b": 7.962, "c": 10.574}, "sites": [["Cu", "8b", 0.25, 0.25, 0], ["Hg", "4a", 0, 0, 0.2376], ["Si", "4a", 0, 0, 0.7272], ["Se", "8c", 0, 0.2195, 0.8681], ["S", "8d", 0.2167, 0, 0.6043]], "relaxed_in": "r²SCAN", "starting_structure": "a calculated one from the Open Quantum Materials Database"}, "values": {"net_doping_per_cm3": [1e+18, 1e+19, 1e+20, 1e+21], "seebeck_coefficient_microvolt_per_K": {"300 K": [-261, -103, -56, null], "600 K": [-360, -197, -110, null], "900 K": [-245, -266, -159, null]}, "seebeck_coefficient_with_scattering_by_density_of_states_microvolt_per_K": {"300 K": [-204, -54, 0, null], "600 K": [-288, -111, -4, null], "900 K": [-248, -160, -29, null]}, "seebeck_coefficient_by_axis_microvolt_per_K": {"a": {"300 K": [-264, -107, -65, null], "600 K": [-371, -211, -124, null], "900 K": [-248, -284, -174, null]}, "b": {"300 K": [-263, -104, -56, null], "600 K": [-364, -199, -114, null], "900 K": [-269, -273, -165, null]}, "c": {"300 K": [-255, -97, -38, null], "600 K": [-343, -177, -73, null], "900 K": [-198, -224, -109, null]}}, "conductivity_over_relaxation_time_1e18_per_ohm_m_s": {"300 K": [0.16, 1.4, 9.5, null], "600 K": [0.14, 1.2, 9.1, null], "900 K": [0.43, 1.2, 8.5, null]}, "conductivity_over_relaxation_time_by_axis_1e18_per_ohm_m_s": {"a": {"300 K": [0.14, 1.3, 10, null], "600 K": [0.13, 1.2, 10, null], "900 K": [0.44, 1.2, 9.8, null]}, "b": {"300 K": [0.2, 1.8, 12, null], "600 K": [0.18, 1.6, 12, null], "900 K": [0.55, 1.5, 11, null]}, "c": {"300 K": [0.13, 1.1, 5.7, null], "600 K": [0.11, 0.94, 5.1, null], "900 K": [0.3, 0.78, 4.4, null]}}, "undoped_seebeck_coefficient_microvolt_per_K": {"300 K": -621, "600 K": -301, "900 K": -218}, "undoped_seebeck_coefficient_with_scattering_by_density_of_states_microvolt_per_K": {"300 K": -890, "600 K": -420, "900 K": -261}, "undoped_seebeck_coefficient_by_axis_microvolt_per_K": {"a": {"300 K": -708, "600 K": -290, "900 K": -216}, "b": {"300 K": -588, "600 K": -327, "900 K": -248}, "c": {"300 K": -584, "600 K": -273, "900 K": -169}}, "undoped_conductivity_over_relaxation_time_1e18_per_ohm_m_s": {"300 K": 5.1e-05, "600 K": 0.033, "900 K": 0.38}, "undoped_conductivity_over_relaxation_time_by_axis_1e18_per_ohm_m_s": {"a": {"300 K": 4.3e-05, "600 K": 0.031, "900 K": 0.39}, "b": {"300 K": 6.6e-05, "600 K": 0.042, "900 K": 0.48}, "c": {"300 K": 4.5e-05, "600 K": 0.027, "900 K": 0.27}}, "undoped_carriers_of_each_sign_per_cm3": {"300 K": 270000000000000.0, "600 K": 2.1e+17, "900 K": 2.9e+18}, "fermi_level_above_the_conduction_band_bottom_eV": {"300 K": [-0.01, 0.09, 0.3, null], "600 K": [-0.08, 0.05, 0.27, null], "900 K": [-0.1, 0.0, 0.23, null]}, "conductivity_mass_in_electron_masses": {"300 K": [0.18, 0.2, 0.3, null], "600 K": [0.21, 0.23, 0.31, null], "900 K": [0.26, 0.26, 0.33, null]}, "seebeck_mass_in_electron_masses": {"300 K": [0.16, 0.17, 0.41, null], "600 K": [0.2, 0.22, 0.43, null], "900 K": [0.28, 0.3, 0.48, null]}, "highest_power_factor_over_relaxation_time_1e10_W_per_m_K2_s": {"300 K": 5.1, "600 K": 16, "900 K": 30}, "doping_at_that_power_factor_per_cm3": {"300 K": 4e+20, "600 K": 4e+20, "900 K": 4e+20}, "seebeck_coefficient_at_that_power_factor_microvolt_per_K": {"300 K": -43, "600 K": -77, "900 K": -103}, "with_a_coefficient_of_at_least_100_microvolt_per_K": {"highest_power_factor_over_relaxation_time_1e10_W_per_m_K2_s": {"300 K": 1.5, "600 K": 13}, "doping_at_that_power_factor_per_cm3": {"300 K": 6e+18, "600 K": 2e+20}, "seebeck_coefficient_at_that_power_factor_microvolt_per_K": {"300 K": -130, "600 K": -100}}, "gap_of_these_bands_eV": 0.53}, "ground_state": {"method": "r²SCAN", "program": "dft", "energy_above_hull_meV_per_atom": 23, "magnetic_order": "none"}, "notes_on_the_results": {"notes": ["The undoped crystal's own electrons and holes change the coefficient by 10 μV/K or more up to 10¹⁸ per cm³ at 600 K and up to 10¹⁹ at 900 K, and the second set's often at heavier doping and lower temperature too. Those values hang on the gap, and on giving electrons and holes the same relaxation time. r²SCAN usually makes a gap too narrow. HSE06 gives these bands a gap of 1.30 eV.", "The bands have a gap of 0.53 eV, against a gap of 0.53 eV without spin–orbit coupling.", "Within 0.3 eV of their bottom, the conduction bands have minima at Γ (one valley) and at the zone-boundary point k = (1, 0, 0) (one valley, 0.22 eV higher). Here k is in the reciprocal axes of the conventional cell. Valleys with a barrier of under 15 meV between them count as one.", "A null Seebeck coefficient at one doping is where the Fermi level would lie over 0.5 eV beyond the gap, which wasn't calculated.", "The highest power factor is sought among the dopings of 10¹⁷ to 10²¹ per cm³ that give the coefficient the carriers' own sign, and leave the Fermi level within 0.5 eV of the gap. At 300 and 600 K its coefficient is under 100 μV/K in size, so the carriers' own conduction of heat would leave a poor thermoelectric."]}, "run_times": {"this_property": ["r²SCAN+SOC single point with band energies, 4 runs (8 atoms, 5×5×5 k-mesh): from 23 s (bands at 25 k-points) to 48 s (bands at 168 k-points) on 16 vCPUs (AMD EPYC), summing to 2.5 min.", "BoltzTraP2, band interpolation and Boltzmann transport (8 atoms, 12 bands, 384 irreducible k-points): 21 s on 4 vCPUs (Intel Xeon).", "BoltzTraP2, band interpolation and search for valleys (8 atoms, 12 bands, 384 irreducible k-points): 18 s on 4 vCPUs (Intel Xeon).", "Together these used 43 vCPU-minutes."]}}